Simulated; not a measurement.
{"formula": "Zn2SnSiN4", "space_group": "Pmn2_1", "property": "point defect", "of": {"defect": "Si on Sn's site"}, "method": {"name": "r²SCAN supercell at one k-point, searched from several starting structures in PBEsol, relaxed in VASP, given its energies by single points in our DFT code, corrected for its size, and set against HSE06's band edges", "program": "VASP 6.6.1 for the supercells' structures, with our DFT code for their energies, our DFT code for the band edges and the permittivity, and pydefect 0.10.1 for the correction", "known_error": "This sort of defect wasn't checked systematically, but donors' levels deeper than 0.1 eV were 0.4 eV from measured ones on average, and anion vacancies' 0.6 eV; formation energies were 0.5 eV off for Schottky and Frenkel pairs, nearly all in halides, and a like calculation of neutral oxygen vacancies was 0.8 eV off. All those tests but the oxygen vacancies' had VASP's energies for the supercells, and not our DFT code's. The cells weren't relaxed again in our DFT code, which would usually change the energies only slightly."}, "notes": ["Charges from +2 to −2 were calculated, in a supercell of 64 atoms whose images lie 10.0 Å apart. There, at one mean-value k-point, away from Γ, VASP relaxed 16 defect structures with PBEsol, and then, with r²SCAN, the best at each charge that the defect held. A relaxation stops, often at its first step in the second functional, once it is predicted to gain under 4 meV more in the first or 8 meV in the second, and that gain is counted. One that runs out of steps may have up to 50 meV left. The size correction (after Kumagai and Oba) uses a static permittivity of 9.6 to 11.1 by axis.", "An electron that might trap itself beside it wasn't sought. Only the nearest neighbours are listed, so longer bonds may be left out. HSE06 often makes so wide a gap too narrow, by a few tenths of an eV or, in the widest, by over 2 eV, so levels may lie further from one edge or both than is given, and one just inside the true gap may be missed. The edges' error also passes into the formation energies of charged states, and of those with a shallow or localised carrier.", "The remaining notes are on the crystal's structure and ground state.", "The gap in r²SCAN is typically 20 to 30% too narrow, by our tests."], "caution": "Some of these results are doubtful; see the notes after them.", "structure": {"cell": {"a": 6.348, "b": 5.623, "c": 5.256}, "sites": [["Zn", "4b", 0.2486, 0.1654, 0], ["Sn", "2a", 0, 0.347, 0.5001], ["Si", "2a", 0, 0.6733, 0.0013], ["N", "2a", 0, 0.3771, 0.8934], ["N", "2a", 0, 0.6765, 0.3331], ["N", "4b", 0.2246, 0.8224, 0.8881]], "relaxed_in": "r²SCAN", "starting_structure": "a calculated one from the Alexandria database"}, "values": {"host_band_gap_eV": 2.55, "stable_charges": [0], "transition_levels": [], "formation_energy_with_fermi_level_at_valence_band_top_eV": {"0": 0.94}, "formation_energy_with_fermi_level_in_mid_gap_eV": 0.94, "growth_for_these_energies": {"chemical_potentials_from_elements_at_0_K_eV": {"Si": -3.51, "Sn": 0.0}, "in_equilibrium_with": ["the phases into which the crystal would decompose, in its place", "elemental Sn", "elemental Zn", "solid ZnSiN₂ from the Materials Project", "solid ZnSnN₂ from the Materials Project"]}}, "ground_state": {"method": "r²SCAN", "program": "our DFT code", "energy_above_hull_meV_per_atom": 21, "magnetic_order": "none"}, "notes_on_the_results": {"notes": ["Aligned by the mean electrostatic potential, HSE06's valence-band top lies 0.69 eV below r²SCAN's, and its conduction-band bottom 0.24 eV above r²SCAN's, whose gap is 1.63 eV with the supercell's settings. These values leave out spin–orbit coupling, which hardly changes the ground state's gap. Unless it is said below, a deep level stays put while those edges move, so its depth changes by that edge's shift.", "The formation energies and levels are from single points in our DFT code with r²SCAN, at the same k-point, on the structures that VASP relaxed: the perfect cell's and the defect's at charges of 0 and −2. The elements' energies are our DFT code's too, as the chemical potentials are. The structures, the spins and the orbitals that decide which states count are VASP's. So are r²SCAN's own gap and band edges above.", "The defect is neutral at every Fermi level, with no level in the gap.", "At a charge of 0, it has 4 N at 1.78 to 1.82 Å, where Sn had 4 N at 2.05 to 2.08 Å.", "By these energies the crystal can't form from N₂ at 1000 K and 1 bar (−1.03 eV for N), so, of the growths that its competing phases allow, the one that needs the least of that gas is taken, whether or not it is the best. These energies put the crystal 21 meV per atom above its competing phases of other formulas, which is within the functional's error, so it is taken as level with them, which narrows the chemical potentials' range or fixes them.", "With the Fermi level at the valence-band top, the formation energy is 7.52 eV at a charge of −2. By these runs that charge is never stable, and in a larger cell the defect may not keep it."]}, "run_times": {"this_property": ["Our DFT code, r²SCAN single point (16 atoms, 48 k-points): 18 s on 4 vCPUs (Intel Xeon Platinum 8124M).", "Our DFT code, HSE06 single point (16 atoms, 54 k-points): 41 s on 16 vCPUs (AMD EPYC).", "Our DFT code, r²SCAN single point with band energies (16 atoms, 108 k-points, bands at 4 k-points): 18 s on 4 vCPUs (AMD EPYC).", "Our DFT code, r²SCAN DFPT Γ-point phonons, permittivity and Born charges with their ground state (16 atoms, 96 k-points, further k-points of its own for the field's response): 69 s on 16 vCPUs (AMD EPYC).", "pydefect, finite-size charge corrections, 15 runs: 2 s each on 4 vCPUs (AMD EPYC), summing to 30 s.", "Our DFT code, r²SCAN single point, 3 runs (64 atoms, 1 k-point): from 19 s to 27 s (charged cell) on 4 vCPUs (Intel Xeon), summing to 70 s.", "Its runs, timed or not, include those on the perfect crystal, and any on an element, but not those behind its hull of competing phases."]}}